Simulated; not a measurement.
{"material": "amorphous Si₇₀Ca₂₄B₆ oxynitride with 68% N", "nominal_atomic_percent": {"B": 2.62, "Ca": 10.48, "N": 38.32, "O": 18.03, "Si": 30.55}, "how_its_cells_were_made": "The learned potential PET-MAD-S 1.6 cooled 6 melts of about 101 atoms (starting temperature 3900 to 4400 K) at 110 to 120 K/ps, with its pressure corrected to DFT's, to 45% of their starting temperature, and then to 300 K in a few ps. VASP, in r²SCAN+rVV10 without spin, then relaxed each glass's atoms and volume at 0 K. Springs kept the hot anions from pairing. So fast a quench leaves more disorder than a real glass has, and the composition may really crystallise or unmix.", "cell": "Number 2 of 6. One cell's values scatter about the glass's.", "atoms_in_the_cell": {"B": 3, "Ca": 11, "N": 39, "O": 19, "Si": 31}, "structure": {"method": "A learned potential's quench, last relaxed in r²SCAN+rVV10 by our DFT code.", "cubic_cell_side_angstrom": 10.95, "positions_angstrom": {"B": [[0.16, 0.05, 0.79], [0.23, 4.49, 1.72], [5.71, 3.61, 7.8]], "Ca": [[9.95, 3.35, 4.35], [8.56, 9.84, 9.65], [0.84, 0.56, 3.52], [8.02, 8.21, 4.45], [3.51, 5.25, 7.81], [3.31, 5.47, 3.06], [6.91, 2.39, 3.99], [3.66, 0.49, 1.33], [7.21, 7.71, 7.72], [4.57, 3.68, 10.78], [5.93, 0.94, 8.67]], "N": [[10.35, 1.97, 10.58], [8.06, 4.93, 6.26], [0.67, 1.42, 8.05], [10.32, 5.54, 2.35], [5.99, 5.15, 1.26], [9.18, 7.82, 6.43], [0.19, 5.06, 9.96], [1.99, 9.62, 2.65], [6.05, 4.6, 4.13], [9.84, 5.87, 8.08], [7.5, 10.36, 6.91], [5.98, 0.94, 2.48], [2.24, 3.12, 10.68], [3.22, 0.45, 4.25], [6.24, 6.48, 9.58], [5.89, 9.49, 4.76], [8.6, 5.96, 0.17], [3.36, 7.34, 1.44], [1.43, 8.07, 0.11], [1.41, 7.15, 3.4], [0.49, 9.26, 8.23], [2.46, 6.22, 5.9], [1.41, 0.73, 0.98], [4.92, 0.53, 6.6], [10.59, 5.7, 5.31], [10.29, 10.52, 6.36], [1.12, 4.12, 7.2], [9.99, 0.24, 1.74], [7.91, 6.46, 2.95], [10.95, 3.11, 1.66], [8.47, 1.99, 5.98], [7.81, 10.0, 3.18], [9.81, 7.92, 9.83], [9.62, 3.27, 8.19], [5.3, 7.05, 3.26], [3.48, 8.5, 4.81], [4.68, 9.61, 2.49], [6.02, 6.95, 5.87], [2.97, 5.71, 10.07]], "O": [[8.77, 2.42, 2.84], [7.62, 10.45, 0.64], [1.51, 5.05, 1.38], [1.33, 4.57, 4.15], [2.25, 10.73, 6.7], [6.35, 9.19, 9.24], [10.81, 10.18, 10.64], [7.92, 2.03, 0.56], [5.45, 4.47, 6.76], [4.73, 3.31, 8.64], [0.79, 8.43, 5.67], [3.99, 8.21, 9.87], [0.54, 2.11, 5.33], [5.5, 1.22, 10.85], [6.95, 3.03, 7.97], [9.0, 0.76, 8.44], [5.94, 8.04, 0.72], [2.87, 2.24, 6.43], [9.37, 8.34, 1.71]], "Si": [[3.36, 0.74, 5.91], [8.32, 3.31, 7.05], [3.31, 9.83, 3.66], [10.78, 4.5, 8.37], [6.43, 5.69, 2.87], [1.74, 4.74, 10.68], [10.53, 8.81, 6.7], [5.61, 8.01, 10.04], [2.92, 7.26, 10.7], [9.82, 6.28, 9.81], [6.09, 10.47, 6.09], [9.04, 6.63, 1.77], [8.76, 9.94, 1.84], [9.44, 2.04, 1.36], [5.11, 7.89, 4.78], [0.3, 5.92, 3.69], [0.8, 10.78, 7.42], [2.05, 7.63, 5.04], [6.17, 10.32, 3.15], [10.16, 1.83, 8.94], [6.75, 0.97, 0.95], [1.84, 8.14, 1.91], [9.38, 6.13, 6.48], [8.83, 0.46, 6.73], [4.83, 8.01, 1.94], [6.9, 5.89, 0.06], [0.96, 2.24, 0.38], [0.29, 8.78, 9.92], [6.4, 5.29, 5.63], [1.23, 5.11, 5.79], [1.27, 2.42, 6.73]]}}, "density": {"method": "The volume that VASP's r²SCAN+rVV10 gave after the learned potential's quench.", "known_error": "It was 4% from the measured density (root mean square) in 45 oxide glasses and dense films.", "g_per_cm3": 2.78}, "thermal_conductivity": {"method": "Calculated by the harmonic theory of Allen and Feldman, in r²SCAN+rVV10 without spin, by our plane-wave PAW DFT code. That relaxed the cell's atoms again at its volume, to 0.003 eV/Å, and found its force constants by perturbation theory, at 500 eV and Γ. They were interpolated to 4×4×4 wavevectors, with the long-ranged forces of the Born charges. A mode's diffusivity sums its couplings to the others by the heat flux, and we gave that sum's delta function a Gaussian's standard deviation of 1.5 meV, which is four spacings of the lower half of the modes. The modes have Bose–Einstein statistics, and the structure is frozen at every temperature. Anharmonicity, the long free paths of sound waves, any electrons' heat and a film's interfaces are left out.", "known_error": "It usually reads low, and it failed its check on films. For about 55 bulk oxide glasses at room temperature, it gave a median 0.8 of the measured value, and 0.65 to 1.1 for eight in ten. About a quarter of those were measured as diffusivities, which we multiplied by our own heat capacities. For 19 oxide and nitride films the median was 0.8 too, but that range was 0.5 to 1.6, and it predicted the changes between one laboratory's films no better than assuming none. In–Zn and In–Ga–Zn oxides read 0.45 to 0.75, and no oxide of Hf or Zr could be checked. Other temperatures are nearly unchecked, and the cold values can be much lower still, as Si₃N₄'s was at 100 K.", "at_300_k_w_per_m_k": 0.936, "along_x_y_and_z_at_300_k_w_per_m_k": [0.947, 0.948, 0.914], "by_temperature_w_per_m_k": {"100 K": 0.423, "150 K": 0.618, "200 K": 0.758, "250 K": 0.86, "300 K": 0.936, "400 K": 1.04, "500 K": 1.1, "600 K": 1.14}}, "dielectric_response": {"method": "Perturbation theory in r²SCAN+rVV10 by our DFT code, on a shifted 2×2×2 mesh, with the ions' part from the harmonic modes at Γ. One soft mode can dominate that part in a cell.", "known_error": "These weren't themselves checked against measurements. In 356 oxide cells both constants were a median 2% above those of a method in VASP, whose static constant erred by about 25% against measured oxides. That one was 1.6 to 1.8 times too high for five of nine films with much La or Zr, and only 0.4 to 0.6 of the four highest measured constants, those of Nb₂O₅, SrTa₂O₆, LaLuO₃ and a bismuth borate.", "electronic_dielectric_constant": 3.51, "static_dielectric_constant": 9.46, "mean_born_charges_e": {"B": 2.25, "Ca": 2.4, "N": -2.32, "O": -1.97, "Si": 3.06}}, "run_times": ["r²SCAN+rVV10 relaxation, perturbation theory with a field and Allen–Feldman sums in our DFT code (103 atoms): 387 s on 16 vCPUs (AMD EPYC)."]}